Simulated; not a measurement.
{"formula": "NbMoSi", "space_group": "P-62m", "property": "orbital make-up of the electronic states", "method": {"name": "r²SCAN, with Löwdin's projections of the states", "program": "our DFT code", "known_error": "In our tests on 61 crystals, our DFT code and VASP agreed within 0.05 eV on a centre and 1 point on a share nine times in ten, but another choice of orbitals often changes a share by 10 to 60% of itself, and typically moves a centre by 0.1 eV, or by 0.3 for an early metal's d and 0.7 for a metal's p."}, "notes": ["Our DFT code projects the states on free atoms' orbitals, made orthogonal by Löwdin's method, and our own script averages over energy, so counts and shares are approximate.", "A shell's centre is the mean energy of the middle 80% of its filled states, over all its element's atoms, and its marks are the means around their 10% and 90% points. Its count includes its share of the bonds, so a formally empty shell has one too.", "Energies are from the Fermi level, and states are counted down to −17 eV. A shell may have gaps between its marks, so its centre is a mean and needn't be a level. Weight in a distant band can pull a mark far out, and the centre too.", "Densities of states are of both spins, and are converged to about 5%, except beside narrow peaks and in dips. Those at the Fermi level are averaged over about 0.1 eV, so beside a steep edge they take in its tail.", "The rest of the states lies in shells that aren't named, such as most elements' outer s, or in no orbital, as between the atoms. Most metals' empty p shells aren't projected on, so their neighbours' counts and shares take in part of that weight."], "structure": {"cell": {"a": 6.918, "c": 3.337}, "sites": [["Nb", "3f", 0.4034, 0, 0], ["Mo", "3g", 0.7414, 0, 0.5], ["Si", "1a", 0, 0, 0], ["Si", "2d", "1/3", "2/3", 0.5]], "relaxed_in": "r²SCAN", "starting_structure": "a calculated one from the Open Quantum Materials Database"}, "values": {"filled_shells": {"Nb 4d": {"electrons_per_atom": 4.2, "centre_eV": -2.61, "lower_mark_eV": -5.9, "upper_mark_eV": -0.8}, "Mo 4d": {"electrons_per_atom": 5.4, "centre_eV": -2.34, "lower_mark_eV": -5.3, "upper_mark_eV": -0.5}, "Si 3p": {"electrons_per_atom": 2.8, "centre_eV": -3.7, "lower_mark_eV": -5.5, "upper_mark_eV": -1.5}}, "states_at_the_fermi_level_per_eV_per_atom": 0.37, "mean_states_per_eV_per_atom_in_ranges_from_the_fermi_level": {"−1.5 to 0 eV": 0.67, "−0.3 to 0 eV": 0.44, "0 to 0.3 eV": 0.33, "0 to 1.5 eV": 0.47}, "shares_at_the_fermi_level_percent": {"Mo 4d": 59, "Nb 4d": 26, "Si 3p": 8, "the rest": 6}, "states_at_the_fermi_level_per_eV_per_atom_of_its_element": {"Nb 4d": 0.29, "Mo 4d": 0.65, "Si 3p": 0.09}}, "ground_state": {"method": "r²SCAN", "program": "our DFT code", "energy_above_hull_meV_per_atom": 0, "magnetic_order": "none"}, "notes_on_the_results": {"notes": ["Within 1.5 eV of the Fermi level the density of states, per eV and atom and averaged over about 0.1 eV, is highest (1.06) at −0.90 eV. It stays above half of that from −1.13 to −0.38 eV. Within 1.5 eV of the Fermi level it is lowest (0.19) at +0.40 eV."]}, "run_times": {"this_property": ["Our DFT code, r²SCAN single point with density of states (9 atoms, 396 k-points, 2,420-point k-mesh for the density of states): 63 s on 4 vCPUs (AMD EPYC)."]}}